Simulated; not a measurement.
{"formula": "Ba4SrRu3O12", "space_group": "P6_3mc", "property": "magnetic ordering temperature, exchange couplings and magnons", "method": {"name": "r²SCAN linear response, with a classical Monte Carlo", "program": "The DFT code and UppASD 6.0.2", "known_error": "On insulators it came within a fifth of the measured ordering temperature for 10 of 16 in our first test, but within a quarter for only 3 of 11 in a second, where it gave 0.5 to 5 times the measured one."}, "notes": ["The spins are turned slightly, with all the electrons free to relax, and the energy is mapped on E = −Σ J e·e over pairs of unit vectors, so a positive J favours parallel spins.", "In a ferrimagnet the Curie–Weiss temperature describes only the susceptibility far above the transition, and says little about the transition itself.", "The response is on a k-mesh of 72 points, with 412 empty bands and a smearing of 0.05 eV.", "Moments on 4d and 5d elements, here Ru, often shrink when they're turned far, which this model leaves out. Of the insulators on which we first tested this response against measurement, only one had such spins.", "The Curie–Weiss temperature is much rougher than an ordering temperature, and can have the wrong sign where couplings compete.", "A coupling's neighbours are the number of such pairs that an atom of its first site has, on average.", "An element's sites are numbered as they come in the structure.", "The remaining notes are on the crystal's structure and ground state.", "r²SCAN can choose the wrong magnetic order, or give one to a crystal that really has none."], "caution": "The crystal's structure or ground state is in some doubt; see the notes after the results.", "values": {"curie_temperature_K": 174, "mean_field_temperature_K": 403, "curie_weiss_temperature_K": -133, "model_keeps_the_order": true, "magnon_bandwidth_meV": 161, "spin_wave_stiffness_meV_Å2": 501, "exchange_stiffness_pJ_per_m": 1.4, "mean_spins_with_what_they_induce_μB": {"Ru1": 2.07, "Ru2": 2.61, "Ru3": 2.69}, "chief_couplings": [{"pair": "Ru1–Ru2", "distance_Å": 2.57, "neighbours": 1, "spins": "parallel", "J_meV": 65.3}, {"pair": "Ru1–Ru3", "distance_Å": 4.06, "neighbours": 3, "spins": "opposed", "J_meV": -22.6}, {"pair": "Ru2–Ru2", "distance_Å": 5.88, "neighbours": 6, "spins": "parallel", "J_meV": -1.3}, {"pair": "Ru3–Ru3", "distance_Å": 5.88, "neighbours": 6, "spins": "parallel", "J_meV": -2.0}, {"pair": "Ru2–Ru3", "distance_Å": 5.88, "neighbours": 3, "spins": "opposed", "J_meV": -6.5}, {"pair": "Ru2–Ru3", "distance_Å": 6.09, "neighbours": 3, "spins": "opposed", "J_meV": -3.5}]}, "structure": {"cell": {"a": 5.878, "c": 19.72}, "sites": [["Ba", "2a", 0, 0, 0], ["Ba", "2b", "1/3", "2/3", 0.1241], ["Ba", "2b", "1/3", "2/3", 0.3439], ["Ba", "2b", "1/3", "2/3", 0.738], ["Sr", "2b", "1/3", "2/3", 0.9311], ["Ru", "2a", 0, 0, 0.1725], ["Ru", "2a", 0, 0, 0.303], ["Ru", "2b", "1/3", "2/3", 0.5594], ["O", "6c", 0.1549, 0.8451, 0.855], ["O", "6c", 0.1555, 0.8445, 0.2352], ["O", "6c", 0.1662, 0.8338, 0.6195], ["O", "6c", 0.486, 0.514, 0.507]], "relaxed_in": "r²SCAN", "starting_structure": "a guess, made by putting other elements into another crystal's structure, and relaxing or resizing it with learned potentials"}, "ground_state": {"method": "r²SCAN", "program": "dft", "energy_above_hull_meV_per_atom": 5, "magnetic_order": "ferrimagnetic"}, "notes_on_the_results": {"notes": ["In this calculation it is an insulator. The moments on O1 (0.16 μB) and O4 (0.16 μB) count as induced, and not as spins.", "All of one atom's couplings add up to: Ru1 +133, Ru2 +86.1, Ru3 +86.4 meV. In such a sum each counts as positive where it favours this order. The model fades them out between 7 and 14 Å, and each sum is of the faded ones, though the chief couplings are given whole. In the model, parallel spins lie 66 meV per spin above this order, with the structure held.", "In the model this order is stable against every small turn, so no spiral, canting or other order lies lower.", "The magnons are from linear spin-wave theory without anisotropy. Their stiffness is the geometric mean of three principal values that run from 380 to 880 meV Å².", "With the same couplings, quantum spins that all had one S would have mean-field and Curie–Weiss temperatures (S + 1)/S times as large as these classical ones. But the model's moments differ in size, and if the real spins do too, no such factor holds.", "The remaining notes are on the crystal's structure and ground state.", "Without a U, the gap in r²SCAN of a compound with moments on an open d shell can be several times too narrow.", "The ground state leaves out spin–orbit coupling, which is strong on Ru, and can change or remove the moments, and with them the order and any gap."]}, "run_times": {"this_property": ["r²SCAN single point (40 atoms, 50 k-points, spin-polarised, light settings): 23 s on 16 vCPUs (AMD EPYC).", "r²SCAN single point with exchange couplings (40 atoms, 72 k-points, spin-polarised): 21 min on 16 vCPUs (AMD EPYC).", "UppASD, classical Heisenberg Monte Carlo temperature scan with the model's ground state and spin waves (6 spins and 346 couplings per cell, supercells of some thousands of spins): 14 s on 16 vCPUs (Intel Xeon).", "Together these used 5.9 vCPU-hours."]}}